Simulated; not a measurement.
{"formula": "Sc4NiIr3", "space_group": "I4/mmm", "property": "orbital make-up of the electronic states", "method": {"name": "r²SCAN, with Löwdin's projections of the states", "program": "our DFT code", "known_error": "In our tests on 61 crystals, our DFT code and VASP agreed within 0.05 eV on a centre and 1 point on a share nine times in ten, but another choice of orbitals often changes a share by 10 to 60% of itself, and typically moves a centre by 0.1 eV, or by 0.3 for an early metal's d and 0.7 for a metal's p."}, "notes": ["Our DFT code projects the states on free atoms' orbitals, made orthogonal by Löwdin's method, and our own script averages over energy, so counts and shares are approximate.", "A shell's centre is the mean energy of the middle 80% of its filled states, over all its element's atoms, and its marks are the means around their 10% and 90% points. Its count includes its share of the bonds, so a formally empty shell has one too.", "Energies are from the Fermi level, and states are counted down to −12 eV, or −17 for Sc 3d. A shell may have gaps between its marks, so its centre is a mean and needn't be a level. Weight in a distant band can pull a mark far out, and the centre too.", "Densities of states are of both spins, and are converged to about 5%, except beside narrow peaks and in dips. Those at the Fermi level are averaged over about 0.1 eV, so beside a steep edge they take in its tail.", "The rest of the states lies in shells that aren't named, such as most elements' outer s, or in no orbital, as between the atoms. Most metals' empty p shells aren't projected on, so their neighbours' counts and shares take in part of that weight.", "The d shell of Sc is wide enough to take in part of the neighbours' states, so its weight in the filled states and at the Fermi level can be too high.", "These states are calculated without spin–orbit coupling, which would split Ir 5d."], "caution": "The crystal's structure or ground state is in some doubt; see the notes after the results.", "values": {"filled_shells": {"Sc 3d": {"electrons_per_atom": 1.9, "centre_eV": -2.84, "lower_mark_eV": -4.7, "upper_mark_eV": -0.8}, "Ni 3d": {"electrons_per_atom": 8.9, "centre_eV": -1.98, "lower_mark_eV": -3.1, "upper_mark_eV": -1.2}, "Ir 5d": {"electrons_per_atom": 8.1, "centre_eV": -3.13, "lower_mark_eV": -4.4, "upper_mark_eV": -1.8}}, "states_at_the_fermi_level_per_eV_per_atom": 0.4, "mean_states_per_eV_per_atom_in_ranges_from_the_fermi_level": {"−1.5 to 0 eV": 0.43, "−0.3 to 0 eV": 0.37, "0 to 0.3 eV": 0.44, "0 to 1.5 eV": 0.65}, "shares_at_the_fermi_level_percent": {"Sc 3d": 32, "Ir 5d": 24, "Ni 3d": 17, "the rest": 27}, "states_at_the_fermi_level_per_eV_per_atom_of_its_element": {"Sc 3d": 0.25, "Ni 3d": 0.55, "Ir 5d": 0.25}}, "structure": {"cell": {"a": 4.492, "c": 12.987}, "sites": [["Sc", "8g", 0, 0.5, 0.1239], ["Ni", "2a", 0, 0, 0], ["Ir", "2b", 0, 0, 0.5], ["Ir", "4e", 0, 0, 0.2493]], "relaxed_in": "r²SCAN", "starting_structure": "a calculated one from the Alexandria database"}, "ground_state": {"method": "r²SCAN", "program": "our DFT code", "energy_above_hull_meV_per_atom": 3, "magnetic_order": "antiferromagnetic", "kind_of_order_is_decided_in_this_method": false}, "notes_on_the_results": {"notes": ["Within 1.5 eV of the Fermi level the density of states, per eV and atom and averaged over about 0.1 eV, is highest (0.93) at the lower end of that range. Within 1.5 eV of the Fermi level it is lowest (0.28) at −0.40 eV.", "The remaining notes are on the crystal's structure and ground state.", "The magnetic order is undecided, since the lowest states are too close to rank with confidence. Only some starts reach its moments, and DFT often gives such a metal moments that the real one lacks, so this one's may not be real."]}, "run_times": {"this_property": ["Our DFT code, r²SCAN single point with density of states (16 atoms, 405 k-points, 2,048-point k-mesh for the density of states, spin-polarised): 2.8 min on 16 vCPUs (AMD EPYC)."]}}